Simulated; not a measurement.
{"material": "Cu(111) on Si₃N₄(10−10) (α-silicon nitride structure)", "family": "metal films on covalent crystals", "design": {"metal": "Cu(111)", "substrate": "alpha-Si3N4(10-10)"}, "interface": "Cu(111) on Si₃N₄(10−10) (α-silicon nitride structure)", "metal_structure": "fcc", "model": "A clean film on a clean face, at 0 K. It is strained to a common cell with at least six of its atoms to a layer, and never to a smaller one or a multiple of that, even where the two lattices match, so it usually meets the face at many different sites. The work of adhesion is the work to part them, or twice the metal's surface energy if that is less. The contact angle follows from it by the Young–Dupré equation.", "method": "r²SCAN+rVV10 with PAW, in the DFT code. The learned potential PET-MAD searched for the face's reconstruction and the film's placing, and DFT relaxed the lowest that it found, with the ceramic's lower half held and the film's outer layers rigid. There is no dipole correction. The search had left different reconstructions on the slab's top and its underside, and the film was laid on each. The first is the top's, and the second is the underside's, copied to the top. The work is counted from the more stable interface, which is the first, to the lower of the two bare slabs and of the two free films. The structures, the distances and the work before the sides relax are that interface's. The ceramic's surface energy is that of a slab with the lower of those two reconstructions on both sides, by r²SCAN+rVV10, with its own PAW datasets and a smooth cutoff centred on 510 eV. Each material's crystal, the ceramic's surface energy and the metal's were calculated once beforehand, and aren't among this design's timed runs. The crystals are from the DFT code, and a surface energy whose method isn't given above is from the DFT code.", "check_against_measurements": {"summary": "This method failed its check. The work of adhesion was compared with published wetting, mostly read at second hand. Nearly all is of liquid drops, whose works were divided by 0.78, the median ratio of the liquids' measured tensions to the calculated surface energies. On 27 pairs, changes were 0.65 J/m² off, where 0.45 was allowed and predicting none gives 0.61, and the values were 0.7 J/m² too high on average, perhaps because the measured faces were oxidised. Changes of metal on one crystal were 0.44 off, against 0.70, and changes of crystal 0.92, against 0.36. The angle was not scored, and the height and the barrier are unchecked. Only six of the listed crystals were compared, and no film of Sb, Bi or a compound.", "properties": {}}, "caution": "Some of these results are doubtful; see the notes after them.", "work_of_adhesion_J_per_m2": 1.7, "work_to_part_J_per_m2": 1.7, "work_to_part_before_sides_relax_J_per_m2": 3.25, "work_to_part_by_PET_MAD_J_per_m2": null, "given_back_as_sides_relax_J_per_m2": null, "contact_angle_degrees": 95, "metal_surface_energy_J_per_m2": 1.85, "ceramic_surface_energy_mean_of_both_faces_J_per_m2": 2.9, "first_layer_above_highest_ceramic_atom_angstrom": 1.84, "first_layer_to_nearest_ceramic_atom": {"Cu–Si": {"least_angstrom": 2.26, "mean_angstrom": 2.73, "film_atoms": 16, "film_atoms_near_the_least": 7, "near_means_within_angstrom": 0.35}, "Cu–N": {"least_angstrom": 1.91, "mean_angstrom": 2.69, "film_atoms": 16, "film_atoms_near_the_least": 4, "near_means_within_angstrom": 0.35}}, "in_the_top_angstrom_of_a_cell_of_the_bare_face": "5 N and 3 Si, for the reconstruction under the film", "area_angstrom2": 86.9, "film_principal_strains": [0.0535, -0.0606], "angle_as_laid_between_film_shortest_in_plane_bond_and_face_shortest_repeat_degrees": 11.1, "k_mesh": [3, 3, 1], "electron_barrier_with_HSE06_edges_eV": 4.23, "ceramic_HSE06_gap_on_its_mesh_eV": 6.14, "barrier_range_over_the_middle_atoms_eV": 0.55, "barrier_definition": "The bulk's HSE06 conduction edge, lined up on the electrostatic potential at the slab's middle atoms, less the slab's r²SCAN+rVV10 Fermi level. The range is the span of those atoms' line-ups. That span is between single sites of a thin, relaxed slab, and isn't the mean's error. In 173 test designs the innermost atoms alone moved the mean by at most about 0.25 eV.", "crystals": ["Si₃N₄ is indexed in P31c, with a = 7.742 Å, c = 5.614 Å, as DFT relaxed it. It started from the Materials Project's entry mp-2245, which PET-MAD relaxed first."], "structure_relaxed_by_PET_MAD": {"cell_angstrom": [[-7.742, 5.614, 0.0], [-7.742, -5.614, 0.0], [0.0, 0.0, 31.226]], "elements": ["Si", "Si", "Si", "Si", "N", "N", "N", "N", "N", "N", "N", "N", "N", "N", "Si", "Si", "Si", "Si", "Si", "Si", "Si", "Si", "N", "N", "N", "N", "N", "N", "N", "N", "N", "N", "N", "N", "Si", "Si", "Si", "Si", "Si", "Si", "Si", "Si", "N", "N", "N", "N", "N", "N", "N", "N", "N", "N", "Si", "Si", "Si", "Si", "Si", "Si", "Si", "Si", "N", "N", "N", "N", "N", "N", "N", "N", "N", "N", "Si", "Si", "Si", "Si", "Si", "Si", "Si", "Si", "N", "N", "N", "N", "N", "N", "N", "N", "N", "N", "N", "N", "Si", "Si", "Si", "Si", "Si", "Si", "Si", "Si", "N", "N", "N", "N", "N", "N", "N", "N", "N", "N", "Si", "Si", "Si", "Si", "Cu", "Cu", "Cu", "Cu", "Cu", "Cu", "Cu", "Cu", "Cu", "Cu", "Cu", "Cu", "Cu", "Cu", "Cu", "Cu", "Cu", "Cu", "Cu", "Cu", "Cu", "Cu", "Cu", "Cu", "Cu", "Cu", "Cu", "Cu", "Cu", "Cu", "Cu", "Cu", "Cu", "Cu", "Cu", "Cu", "Cu", "Cu", "Cu", "Cu", "Cu", "Cu", "Cu", "Cu", "Cu", "Cu", "Cu", "Cu", "Cu", "Cu", "Cu", "Cu", "Cu", "Cu", "Cu", "Cu", "Cu", "Cu", "Cu", "Cu", "Cu", "Cu", "Cu", "Cu"], "positions_angstrom": [[-10.139, -2.974, 6.534], [-10.139, 2.64, 6.534], [-12.058, -1.124, 6.71], [-4.316, -1.124, 6.71], [-6.486, 2.674, 5.5], [-6.486, -2.94, 5.5], [-13.108, 0.078, 5.989], [-5.366, 0.078, 5.989], [-11.666, -2.646, 5.928], [-3.924, -2.646, 5.928], [-9.051, -4.205, 6.053], [-9.051, 1.409, 6.053], [-9.053, -1.675, 6.152], [-9.053, 3.94, 6.152], [-7.848, -2.92, 6.346], [-7.848, 2.694, 6.346], [-9.157, -0.114, 6.854], [-1.415, -0.114, 6.854], [-13.955, 0.022, 7.577], [-6.213, 0.022, 7.577], [-12.969, 1.82, 6.013], [-5.227, 1.82, 6.013], [-10.782, -0.17, 7.486], [-3.04, -0.17, 7.486], [-13.096, -1.355, 8.086], [-5.354, -1.355, 8.086], [-7.843, -0.031, 8.052], [-0.1, -0.031, 8.052], [-7.652, -2.879, 8.14], [-7.652, 2.735, 8.14], [-5.274, 1.491, 8.033], [-13.016, 1.491, 8.033], [-10.386, -3.182, 8.268], [-10.386, 2.432, 8.268], [-3.626, 1.061, 8.594], [-11.368, 1.061, 8.594], [-6.079, 2.876, 8.725], [-6.079, -2.738, 8.725], [-8.972, -2.937, 9.21], [-8.972, 2.677, 9.21], [-8.079, -0.091, 9.775], [-0.337, -0.091, 9.775], [-8.936, -4.313, 10.279], [-8.936, 1.302, 10.279], [-8.95, -1.525, 10.213], [-8.95, 4.09, 10.213], [-3.872, 0.802, 10.279], [-11.614, 0.802, 10.279], [-6.017, 2.644, 10.432], [-6.017, -2.97, 10.432], [-14.308, -0.189, 10.652], [-6.566, -0.189, 10.652], [-5.442, 1.1, 10.974], [-13.184, 1.1, 10.974], [-2.522, 1.1, 11.358], [-10.264, 1.1, 11.358], [-6.393, 3.907, 11.523], [-6.393, -1.707, 11.523], [-9.331, -1.734, 11.898], [-9.333, 3.882, 11.896], [-10.478, -2.999, 12.203], [-10.479, 2.616, 12.202], [-9.965, -0.208, 12.448], [-2.226, -0.208, 12.443], [-7.75, -2.042, 12.546], [-7.752, 3.582, 12.543], [-5.072, 1.314, 12.656], [-12.811, 1.309, 12.66], [-12.86, -1.492, 12.692], [-5.116, -1.496, 12.682], [-4.203, 2.742, 13.15], [-4.205, -2.875, 13.148], [-12.915, -0.07, 13.68], [-5.176, -0.073, 13.66], [-9.995, -0.065, 14.17], [-2.258, -0.069, 14.163], [-7.551, 3.92, 14.228], [-7.549, -1.709, 14.233], [-14.476, -0.16, 14.408], [-6.735, -0.167, 14.385], [-9.191, -1.486, 14.751], [-9.194, 4.132, 14.742], [-11.594, -0.036, 14.805], [-3.861, -0.045, 14.78], [-3.93, 2.776, 14.879], [-11.682, 2.778, 14.88], [-9.181, -4.27, 14.679], [-9.179, 1.359, 14.666], [-6.762, 2.657, 15.123], [-6.767, -2.975, 15.148], [-7.556, 1.117, 15.184], [-7.57, -4.514, 15.231], [-10.003, -2.885, 15.385], [-10.008, 2.741, 15.382], [-5.276, 2.792, 16.036], [-5.276, -2.83, 16.045], [-11.814, -0.052, 16.523], [-4.116, -0.039, 16.485], [-5.174, 1.283, 16.926], [-12.859, 1.3, 17.014], [-13.024, -1.277, 16.889], [-5.299, -1.286, 16.906], [-7.77, -5.135, 16.848], [-7.775, 0.502, 16.792], [-9.816, -3.15, 17.046], [-9.854, 2.495, 17.046], [-10.432, -0.227, 17.507], [-2.766, -0.239, 17.497], [-1.535, 0.946, 17.57], [-9.245, 1.005, 17.514], [-6.326, 0.057, 17.56], [-14.04, 0.026, 17.588], [-12.574, 1.884, 19.278], [-10.202, 0.375, 19.54], [-15.512, 5.37, 19.557], [-13.115, 4.359, 19.418], [-14.604, 0.507, 19.755], [-12.364, -0.609, 19.62], [-17.374, 3.77, 18.449], [-15.039, 2.952, 19.484], [-16.541, -0.928, 19.675], [-14.279, -1.999, 19.572], [-19.3, 2.647, 19.643], [-16.948, 1.638, 19.779], [-10.602, 3.52, 18.508], [-16.242, -3.461, 19.592], [-21.309, 1.223, 19.596], [-18.853, 0.153, 19.477], [-13.587, 2.799, 21.462], [-11.216, 1.737, 21.394], [-8.878, 0.694, 21.619], [-14.127, 5.234, 21.619], [-15.563, 1.477, 21.728], [-13.144, 0.378, 21.693], [-10.804, -0.745, 21.601], [-16.145, 3.879, 21.485], [-17.534, 0.052, 21.659], [-15.122, -1.029, 21.681], [-12.751, -2.137, 21.597], [-18.054, 2.486, 21.712], [-19.392, -1.438, 21.413], [-17.083, -2.417, 21.631], [-14.686, -3.516, 21.601], [-19.916, 1.011, 21.577], [-14.658, 3.83, 23.67], [-12.238, 2.778, 23.67], [-9.819, 1.725, 23.67], [-7.4, 0.672, 23.67], [-16.593, 2.427, 23.67], [-14.174, 1.374, 23.67], [-11.754, 0.322, 23.67], [-9.335, -0.731, 23.67], [-18.529, 1.023, 23.67], [-16.11, -0.029, 23.67], [-13.69, -1.082, 23.67], [-11.271, -2.135, 23.67], [-20.464, -0.38, 23.67], [-18.045, -1.433, 23.67], [-15.626, -2.486, 23.67], [-13.206, -3.538, 23.67], [-12.722, 1.491, 25.726], [-10.303, 0.438, 25.726], [-15.626, 5.0, 25.726], [-13.206, 3.947, 25.726], [-14.658, 0.088, 25.726], [-12.238, -0.965, 25.726], [-17.561, 3.596, 25.726], [-15.142, 2.544, 25.726], [-16.593, -1.316, 25.726], [-14.174, -2.369, 25.726], [-19.497, 2.193, 25.726], [-17.077, 1.14, 25.726], [-10.787, 2.895, 25.726], [-16.11, -3.772, 25.726], [-21.432, 0.789, 25.726], [-19.013, -0.263, 25.726]]}, "structure_relaxed_by_DFT": {"cell_angstrom": [[-7.742, 5.614, 0.0], [-7.742, -5.614, 0.0], [0.0, 0.0, 31.226]], "elements": ["Si", "Si", "Si", "Si", "N", "N", "N", "N", "N", "N", "N", "N", "N", "N", "Si", "Si", "Si", "Si", "Si", "Si", "Si", "Si", "N", "N", "N", "N", "N", "N", "N", "N", "N", "N", "N", "N", "Si", "Si", "Si", "Si", "Si", "Si", "Si", "Si", "N", "N", "N", "N", "N", "N", "N", "N", "N", "N", "Si", "Si", "Si", "Si", "Si", "Si", "Si", "Si", "N", "N", "N", "N", "N", "N", "N", "N", "N", "N", "Si", "Si", "Si", "Si", "Si", "Si", "Si", "Si", "N", "N", "N", "N", "N", "N", "N", "N", "N", "N", "N", "N", "Si", "Si", "Si", "Si", "Si", "Si", "Si", "Si", "N", "N", "N", "N", "N", "N", "N", "N", "N", "N", "Si", "Si", "Si", "Si", "Cu", "Cu", "Cu", "Cu", "Cu", "Cu", "Cu", "Cu", "Cu", "Cu", "Cu", "Cu", "Cu", "Cu", "Cu", "Cu", "Cu", "Cu", "Cu", "Cu", "Cu", "Cu", "Cu", "Cu", "Cu", "Cu", "Cu", "Cu", "Cu", "Cu", "Cu", "Cu", "Cu", "Cu", "Cu", "Cu", "Cu", "Cu", "Cu", "Cu", "Cu", "Cu", "Cu", "Cu", "Cu", "Cu", "Cu", "Cu", "Cu", "Cu", "Cu", "Cu", "Cu", "Cu", "Cu", "Cu", "Cu", "Cu", "Cu", "Cu", "Cu", "Cu", "Cu", "Cu"], "positions_angstrom": [[-10.139, -2.974, 6.534], [-10.139, 2.64, 6.534], [-12.058, -1.124, 6.71], [-4.316, -1.124, 6.71], [-6.486, 2.674, 5.5], [-6.486, -2.94, 5.5], [-13.108, 0.078, 5.989], [-5.366, 0.078, 5.989], [-11.666, -2.646, 5.928], [-3.924, -2.646, 5.928], [-9.051, -4.205, 6.053], [-9.051, 1.409, 6.053], [-9.053, -1.675, 6.152], [-9.053, 3.94, 6.152], [-7.848, -2.92, 6.346], [-7.848, 2.694, 6.346], [-9.157, -0.114, 6.854], [-1.415, -0.114, 6.854], [-13.955, 0.022, 7.577], [-6.213, 0.022, 7.577], [-12.969, 1.82, 6.013], [-5.227, 1.82, 6.013], [-10.782, -0.17, 7.486], [-3.04, -0.17, 7.486], [-13.096, -1.355, 8.086], [-5.354, -1.355, 8.086], [-7.843, -0.031, 8.052], [-0.1, -0.031, 8.052], [-7.652, -2.879, 8.14], [-7.652, 2.735, 8.14], [-5.274, 1.491, 8.033], [-13.016, 1.491, 8.033], [-10.386, -3.182, 8.268], [-10.386, 2.432, 8.268], [-3.626, 1.061, 8.594], [-11.368, 1.061, 8.594], [-6.079, 2.876, 8.725], [-6.079, -2.738, 8.725], [-8.972, -2.937, 9.21], [-8.972, 2.677, 9.21], [-8.079, -0.091, 9.775], [-0.337, -0.091, 9.775], [-8.936, -4.313, 10.279], [-8.936, 1.302, 10.279], [-8.95, -1.525, 10.213], [-8.95, 4.09, 10.213], [-3.872, 0.802, 10.279], [-11.614, 0.802, 10.279], [-6.017, 2.644, 10.432], [-6.017, -2.97, 10.432], [-14.308, -0.189, 10.652], [-6.566, -0.189, 10.652], [-5.442, 1.1, 10.974], [-13.184, 1.1, 10.974], [-2.522, 1.1, 11.358], [-10.264, 1.1, 11.358], [-6.393, 3.907, 11.523], [-6.393, -1.707, 11.523], [-9.331, -1.733, 11.896], [-9.333, 3.883, 11.894], [-10.476, -3.0, 12.203], [-10.477, 2.615, 12.202], [-9.968, -0.208, 12.448], [-2.228, -0.207, 12.443], [-7.75, -2.031, 12.548], [-7.752, 3.592, 12.544], [-5.073, 1.315, 12.656], [-12.812, 1.31, 12.66], [-12.86, -1.49, 12.692], [-5.115, -1.494, 12.679], [-4.202, 2.743, 13.144], [-4.204, -2.874, 13.141], [-12.913, -0.07, 13.676], [-5.175, -0.072, 13.654], [-9.989, -0.061, 14.168], [-2.252, -0.064, 14.159], [-7.548, 3.926, 14.225], [-7.548, -1.703, 14.233], [-14.471, -0.156, 14.412], [-6.73, -0.163, 14.392], [-9.188, -1.478, 14.756], [-9.19, 4.14, 14.743], [-11.588, -0.031, 14.798], [-3.856, -0.042, 14.768], [-3.928, 2.783, 14.875], [-11.683, 2.785, 14.874], [-9.182, -4.263, 14.678], [-9.178, 1.368, 14.662], [-6.76, 2.665, 15.124], [-6.768, -2.97, 15.151], [-7.557, 1.126, 15.177], [-7.572, -4.508, 15.224], [-10.0, -2.877, 15.383], [-10.008, 2.749, 15.372], [-5.272, 2.797, 16.029], [-5.275, -2.83, 16.041], [-11.805, -0.048, 16.514], [-4.113, -0.039, 16.468], [-5.17, 1.28, 16.896], [-12.862, 1.294, 16.986], [-13.014, -1.274, 16.894], [-5.302, -1.281, 16.903], [-7.77, -5.116, 16.844], [-7.773, 0.534, 16.79], [-9.808, -3.141, 17.047], [-9.877, 2.501, 17.04], [-10.429, -0.205, 17.52], [-2.777, -0.22, 17.502], [-1.53, 0.952, 17.595], [-9.231, 1.03, 17.553], [-6.329, 0.075, 17.555], [-14.038, 0.04, 17.583], [-12.57, 1.879, 19.356], [-10.271, 0.415, 19.54], [-15.563, 5.318, 19.561], [-13.152, 4.34, 19.415], [-14.623, 0.459, 19.728], [-12.382, -0.65, 19.59], [-17.396, 3.759, 18.452], [-15.056, 2.907, 19.538], [-16.56, -0.981, 19.669], [-14.288, -2.05, 19.583], [-19.342, 2.611, 19.627], [-16.977, 1.604, 19.789], [-10.638, 3.503, 18.492], [-16.229, -3.5, 19.604], [-21.361, 1.179, 19.621], [-18.866, 0.115, 19.452], [-13.596, 2.786, 21.512], [-11.218, 1.719, 21.48], [-8.881, 0.664, 21.616], [-14.135, 5.217, 21.608], [-15.565, 1.436, 21.709], [-13.152, 0.352, 21.662], [-10.813, -0.768, 21.572], [-16.138, 3.849, 21.535], [-17.544, 0.031, 21.647], [-15.13, -1.053, 21.673], [-12.753, -2.157, 21.593], [-18.063, 2.474, 21.699], [-19.394, -1.46, 21.381], [-17.081, -2.442, 21.619], [-14.693, -3.531, 21.613], [-19.922, 0.992, 21.569], [-14.646, 3.84, 23.654], [-12.227, 2.787, 23.654], [-9.807, 1.734, 23.654], [-7.388, 0.682, 23.654], [-16.582, 2.436, 23.654], [-14.162, 1.383, 23.654], [-11.743, 0.331, 23.654], [-9.323, -0.722, 23.654], [-18.517, 1.032, 23.654], [-16.098, -0.02, 23.654], [-13.678, -1.073, 23.654], [-11.259, -2.126, 23.654], [-20.453, -0.371, 23.654], [-18.033, -1.424, 23.654], [-15.614, -2.476, 23.654], [-13.194, -3.529, 23.654], [-12.711, 1.5, 25.71], [-10.291, 0.448, 25.71], [-15.614, 5.009, 25.71], [-13.194, 3.956, 25.71], [-14.646, 0.097, 25.71], [-12.227, -0.956, 25.71], [-17.55, 3.606, 25.71], [-15.13, 2.553, 25.71], [-16.582, -1.307, 25.71], [-14.162, -2.36, 25.71], [-19.485, 2.202, 25.71], [-17.066, 1.149, 25.71], [-10.775, 2.904, 25.71], [-16.098, -3.763, 25.71], [-21.42, 0.798, 25.71], [-19.001, -0.254, 25.71]]}, "notes_on_the_results": {"warnings": ["The first layer has been pulled out of shape. For 1 of its 16 Cu, the nearest atom of the film's other layers is 3.33 Å away, against 2.47 Å as it was laid. Parting the film just behind that layer wasn't calculated.", "The film lies on a reconstruction that, when bare, is 0.28 J/m² above the other. The work to part assumes that the face has time to rebuild as it's bared, and would be 1.98 J/m² if it hadn't. A film that is laid cold may stay on the lower reconstruction, where it takes 1.12 J/m² to part.", "The face's reconstructions come from short searches, so the film or the bare face may prefer yet another."], "why_null": "work_to_part_by_PET_MAD_J_per_m2 and given_back_as_sides_relax_J_per_m2 weren't calculated for the slabs that give the work to part."}, "run_times": ["search of a film's placings with PET-MAD (176 atoms): 186 s on 16 vCPUs (AMD EPYC).", "r²SCAN+rVV10 relaxation of a slab, 5 runs (64 to 176 atoms): 48 to 1,687 s each on 16 vCPUs (AMD EPYC, Intel Xeon).", "r²SCAN+rVV10 single point of a bare slab, 2 runs (112 atoms): 31 to 54 s each on 16 vCPUs (Intel Xeon).", "r²SCAN+rVV10 single point of a bare film in the DFT code, 2 runs (64 atoms): 57 to 117 s each on 16 vCPUs (Intel Xeon).", "r²SCAN+rVV10 single point of a joined cell, 2 runs (176 atoms): 166 to 204 s each on 16 vCPUs (Intel Xeon).", "r²SCAN+rVV10 single point of a crystal (28 atoms): 23 s on 16 vCPUs (Intel Xeon).", "HSE06 single point of a crystal (28 atoms): 81 s on 16 vCPUs (Intel Xeon).", "search of a film's placings with PET-MAD (176 atoms): 132 s on 16 vCPUs (Intel Xeon).", "r²SCAN+rVV10 relaxation of a joined cell (176 atoms): 1,168 s on 16 vCPUs (Intel Xeon).", "r²SCAN+rVV10 relaxation of a bare slab, 2 runs (112 atoms): 194 to 308 s each on 16 vCPUs (AMD EPYC, Intel Xeon).", "r²SCAN+rVV10 relaxation of a bare film in the DFT code, 2 runs (64 atoms): 82 to 312 s each on 16 vCPUs (Intel Xeon)."]}